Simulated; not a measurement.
{"formula": "LiCa3OsO6", "space_group": "R-3c", "property": "effective masses", "method": {"name": "r²SCAN without spin–orbit coupling or phonons, as the bare bands' conductivity masses, averaged over each edge's carriers at 300 K", "program": "The DFT code and BoltzTraP2 26.3.1"}, "notes": ["A carrier's mass is the harmonic mean over directions.", "The distance to the next band is the least at one k-point, among the states within 0.1 eV of the edge.", "Spin–orbit coupling on its heavy atoms can change the masses markedly.", "The moments are held in their order, which a real crystal may have lost at 300 K. Another order, even of nearly the same energy, can halve or double a heavy mass.", "Coordinates of k are in the reciprocal axes of the conventional cell.", "The remaining notes are on the crystal's structure and ground state.", "With spin–orbit coupling a gap in r²SCAN is usually too narrow, so it needn't be nearer the real one than the gap without.", "The magnetic orders were compared without spin–orbit coupling, which is strong on Os, and can change which is lowest.", "r²SCAN can choose the wrong magnetic order, or give one to a crystal that really has none."], "caution": "Some of these results are doubtful; see the notes after them.", "values": {"electron_mass_mₑ": 3.2, "electron_masses_by_direction_mₑ": {"in the ab plane": 3.3, "along c": 3.0}, "electron_density_of_states_mass_mₑ": 5.6, "effective_density_of_conduction_states_at_300_K_per_cm3": 3.4e+20, "conduction_bottom_at": "zone-boundary point k = (0.5, 0, 0.5)", "distance_to_the_next_conduction_band_of_its_spin_eV": 0.01, "hole_mass_mₑ": 7.4, "hole_masses_by_direction_mₑ": {"in the ab plane": 7.2, "along c": 8.0}, "hole_density_of_states_mass_mₑ": 16, "effective_density_of_valence_states_at_300_K_per_cm3": 1.6e+21, "valence_top_at": "zone-boundary point k = (0.5, 0, 0.5)", "distance_to_the_next_valence_band_of_its_spin_eV": 0.0}, "structure": {"cell": {"a": 9.254, "c": 10.747}, "sites": [["Li", "6a", 0, 0, 0.25], ["Ca", "18e", 0.3542, 0, 0.25], ["Os", "6b", 0, 0, 0], ["O", "36f", 0.0288, 0.1847, 0.3936]], "relaxed_in": "r²SCAN", "starting_structure": "a measured one from the Crystallography Open Database"}, "ground_state": {"method": "r²SCAN", "program": "dft", "energy_above_hull_meV_per_atom": 0, "magnetic_order": "antiferromagnetic"}, "notes_on_the_results": {"notes": ["The gap of these bands, 1.47 eV, is well under HSE06's, 2.71, so their edges may be other states than the real ones, or have other shapes.", "The remaining notes are on the crystal's structure and ground state.", "Without a U, the gap in r²SCAN of a compound with moments on an open d shell can be several times too narrow."], "on_the_method": {"known_error": "We have no test on magnets or on bands as narrow as its electrons' and holes', whose masses depend strongly on the functional, and whose real carriers often hop as small polarons."}}, "run_times": {"this_property": ["r²SCAN single point with band energies, 5 runs (22 atoms, 175 k-points, spin-polarised): from 18 s (bands at 35 k-points) to 46 s (bands at 275 k-points) on 16 vCPUs (AMD EPYC), summing to 3.0 min.", "BoltzTraP2, band interpolation and Boltzmann transport (22 atoms, 12 bands, 540 irreducible k-points): 8 s on 4 vCPUs (AMD EPYC).", "Together these used 49 vCPU-minutes."]}}